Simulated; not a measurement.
{"material": "amorphous Zn₄₂Ge₃₀W₂₀In₈ oxide", "nominal_atomic_percent": {"Ge": 10.95, "In": 2.92, "O": 63.5, "W": 7.3, "Zn": 15.33}, "how_its_cells_were_made": "The learned potential PET-MAD-S 1.6 cooled 6 melts of about 100 atoms (starting temperature 2900 to 3500 K) at 65 to 78 K/ps, with its pressure corrected to DFT's, to 45% of their starting temperature, and then to 300 K in a few ps. VASP, in r²SCAN+rVV10 without spin, then relaxed each glass's atoms and volume at 0 K. Springs kept the hot anions from pairing. So fast a quench leaves more disorder than a real glass has, and the composition may really crystallise or unmix.", "cell": "Number 1 of 6. One cell's values scatter about the glass's.", "atoms_in_the_cell": {"Ge": 11, "In": 2, "O": 61, "W": 7, "Zn": 15}, "structure": {"method": "A learned potential's quench, last relaxed in r²SCAN+rVV10 by our DFT code.", "cubic_cell_side_angstrom": 10.73, "positions_angstrom": {"Ge": [[8.85, 8.93, 9.66], [8.66, 9.58, 2.25], [1.16, 9.67, 10.09], [10.54, 9.07, 4.28], [1.78, 2.2, 7.92], [8.36, 0.67, 5.63], [8.6, 5.98, 9.81], [5.35, 3.27, 2.82], [8.1, 4.5, 1.86], [4.0, 3.5, 7.15], [4.03, 7.24, 2.49]], "In": [[10.5, 9.85, 7.23], [4.28, 0.98, 10.09]], "O": [[9.17, 6.9, 5.94], [1.4, 2.92, 0.96], [5.04, 1.64, 3.39], [9.47, 3.52, 1.57], [0.72, 5.63, 0.44], [7.86, 3.21, 7.44], [4.31, 4.03, 1.69], [3.44, 1.34, 1.25], [5.32, 2.65, 6.46], [7.92, 5.55, 3.24], [2.4, 3.08, 6.45], [0.46, 2.88, 8.78], [8.14, 2.11, 4.63], [9.41, 0.93, 7.01], [9.1, 9.88, 5.09], [5.67, 4.15, 4.27], [5.47, 0.08, 1.01], [4.54, 7.15, 4.17], [7.39, 6.53, 8.62], [7.69, 8.54, 3.23], [2.63, 10.55, 9.6], [10.65, 7.46, 3.57], [1.47, 6.09, 8.33], [3.48, 8.25, 6.77], [1.24, 8.14, 0.24], [7.39, 9.95, 9.57], [0.91, 9.2, 5.59], [3.18, 5.1, 10.34], [0.08, 4.81, 3.55], [5.36, 6.71, 1.47], [3.39, 7.63, 9.66], [0.14, 1.63, 3.11], [4.2, 5.22, 7.02], [6.76, 0.32, 6.22], [6.39, 8.34, 6.45], [7.84, 5.85, 0.68], [8.71, 8.7, 7.78], [2.58, 0.33, 3.19], [2.25, 3.15, 3.53], [3.41, 2.54, 8.66], [6.88, 3.22, 1.9], [2.56, 6.39, 2.18], [2.04, 5.53, 5.28], [9.69, 7.3, 9.7], [10.68, 3.4, 5.82], [3.78, 8.96, 2.07], [8.32, 2.03, 10.23], [9.07, 4.36, 9.46], [6.87, 5.67, 6.12], [5.09, 10.08, 4.02], [10.23, 10.08, 9.52], [1.44, 8.94, 8.3], [0.97, 0.19, 0.81], [4.69, 10.11, 8.5], [10.35, 9.82, 2.71], [3.64, 0.07, 6.23], [5.99, 1.71, 9.11], [8.59, 8.71, 0.73], [6.27, 4.29, 9.84], [8.1, 0.49, 2.03], [1.54, 0.54, 7.46]], "W": [[1.2, 4.07, 4.7], [3.1, 9.85, 7.64], [7.28, 2.98, 9.17], [2.09, 6.51, 9.94], [7.65, 7.12, 6.87], [1.5, 1.41, 2.0], [4.31, 10.69, 2.48]], "Zn": [[9.79, 2.82, 7.42], [7.11, 7.16, 2.13], [0.67, 7.06, 1.86], [2.61, 6.51, 6.85], [9.46, 6.1, 4.22], [5.02, 5.64, 5.25], [5.14, 1.03, 5.34], [6.59, 10.12, 7.86], [8.99, 2.02, 2.8], [7.32, 0.46, 0.29], [2.41, 4.48, 1.6], [10.65, 3.8, 10.64], [5.02, 5.19, 0.26], [4.84, 8.69, 5.3], [6.98, 3.5, 5.62]]}}, "density": {"method": "The volume that VASP's r²SCAN+rVV10 gave after the learned potential's quench.", "known_error": "It was 4% from the measured density (root mean square) in 45 oxide glasses and dense films.", "g_per_cm3": 5.74}, "thermal_conductivity": {"method": "Calculated by the harmonic theory of Allen and Feldman, in r²SCAN+rVV10 without spin, by our plane-wave PAW DFT code. That relaxed the cell's atoms again at its volume, to 0.003 eV/Å, and found its force constants by perturbation theory, at 500 eV and Γ. They were interpolated to 4×4×4 wavevectors, with the long-ranged forces of the Born charges. A mode's diffusivity sums its couplings to the others by the heat flux, and we gave that sum's delta function a Gaussian's standard deviation of 1.1 meV, which is four spacings of the lower half of the modes. The modes have Bose–Einstein statistics, and the structure is frozen at every temperature. Anharmonicity, the long free paths of sound waves, any electrons' heat and a film's interfaces are left out.", "known_error": "It usually reads low, and it failed its check on films. For about 55 bulk oxide glasses at room temperature, it gave a median 0.8 of the measured value, and 0.65 to 1.1 for eight in ten. About a quarter of those were measured as diffusivities, which we multiplied by our own heat capacities. For 19 oxide and nitride films the median was 0.8 too, but that range was 0.5 to 1.6, and it predicted the changes between one laboratory's films no better than assuming none. In–Zn and In–Ga–Zn oxides read 0.45 to 0.75, and no oxide of Hf or Zr could be checked. Other temperatures are nearly unchecked, and the cold values can be much lower still, as Si₃N₄'s was at 100 K.", "at_300_k_w_per_m_k": 0.642, "along_x_y_and_z_at_300_k_w_per_m_k": [0.582, 0.694, 0.65], "by_temperature_w_per_m_k": {"100 K": 0.392, "150 K": 0.497, "200 K": 0.563, "250 K": 0.609, "300 K": 0.642, "400 K": 0.686, "500 K": 0.712, "600 K": 0.728}}, "dielectric_response": {"method": "Perturbation theory in r²SCAN+rVV10 by our DFT code, on a shifted 2×2×2 mesh, with the ions' part from the harmonic modes at Γ. One soft mode can dominate that part in a cell.", "known_error": "These weren't themselves checked against measurements. In 356 oxide cells both constants were a median 2% above those of a method in VASP, whose static constant erred by about 25% against measured oxides. That one was 1.6 to 1.8 times too high for five of nine films with much La or Zr, and only 0.4 to 0.6 of the four highest measured constants, those of Nb₂O₅, SrTa₂O₆, LaLuO₃ and a bismuth borate.", "electronic_dielectric_constant": 3.74, "static_dielectric_constant": 13.1, "mean_born_charges_e": {"Ge": 3.43, "In": 3.43, "O": -1.92, "W": 5.34, "Zn": 2.35}}, "run_times": ["r²SCAN+rVV10 relaxation, perturbation theory with a field and Allen–Feldman sums in our DFT code (96 atoms): 606 s on 16 vCPUs (AMD EPYC)."]}